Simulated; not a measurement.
{"series": "Crystals of Ti with 4 ligands bound by 2 O", "what_changes": "the ligands, or the crystal's form", "about": "These values are gathered from the members' own records, and the series may have further members that aren't given here. A pair of members is compared in the methods that have both. The methods disagree on it if two put it in opposite orders, each by more than any stated margin, and it's otherwise too close to tell if one is within that margin. Signs are counted likewise. A percentage is null where the mean size is within the margin. Agreement between methods doesn't show that they're right.", "quantities": [{"quantity": "the static energy of sublimation, in kJ/mol", "methods_and_checks": ["Plane-wave PAW DFT in VASP 6.6.1, at 520 eV, without spin–orbit coupling. rev-vdW-DF2 relaxed the crystal, with its cell and in its starting symmetry unless a mode at Γ proved clearly unstable, and the free molecule. r²SCAN-D4, r²SCAN+rVV10 and, in all but the dearest crystals, PBE0-D4 are single points on those structures. The compound is taken to stay this crystal and to evaporate whole: melting, other crystal forms, the loss of a ligand and decomposition weren't calculated, so a value doesn't show that it can be sublimed. In a check against measurements, rev-vdW-DF2 met our marks for enthalpies and temperatures, but missed our mark for changes between like compounds. They're mostly halides, carbonyls, cyclopentadienyls and β-diketonates, with no amide or alkoxide. Some vibrations, single points and gases' shapes were redone after its first scores. On 69 measured crystals the enthalpy's mean error was 13% in rev-vdW-DF2, 13% in r²SCAN-D4, 19% in r²SCAN+rVV10 and 11% in PBE0-D4, with biases of +8%, +3%, +17% and +3%. Part of that is the measurements', as two of one compound differ by 13% on average, in the 39 that have several. In rev-vdW-DF2 the change between 92 like pairs was off by 14 kJ/mol (81% of its mean size), with the right sign in 40 of the 53 changes of 10 kJ/mol or more. On 29, the kelvins at which a measured pressure is reached were off by 8%, 12%, 8% and 12%, in that order of methods, and the pressures by a mean 1.0, 1.6, 1.0 and 1.7 powers of ten. For the 16 metal-organics, hypothetical packings included, log10 of the calculated pressure over the measured one averaged +1.2, +1.9, +0.1 and +2.4, and 9 M(acac)3's entropies of sublimation were 12 to 20% too high, which r²SCAN+rVV10's high enthalpies offset. Hypothetical packings were off by 24% in 25 enthalpies and 15% in 6 temperatures, in rev-vdW-DF2. The worst temperature, ZrBr4's, was off by -44%."], "members": [{"member": "Ti(NO3)4 (NO3 is O=[N+]([O-])[O-]) in P2_1/c, COD 1537326", "rev-vdW-DF2": 75.5, "r²SCAN-D4": 76.2, "r²SCAN+rVV10": 93.4, "PBE0-D4": 67.9}, {"member": "Ti(C5H10NO2)4 (C5H10NO2 is CCN(CC)C(=O)[O-]) in P2_1/c, COD 2216903", "note": "Free Ti(C5H10NO2)4 wasn't fully relaxed, and has a force of 0.05 eV/Å.", "rev-vdW-DF2": 204.8, "r²SCAN-D4": 184.6, "r²SCAN+rVV10": 213.0, "PBE0-D4": 171.4}], "agreement": {"margin": 2.0, "all methods": {"on_each_member's_sign": {"agree": 2, "disagree": 0}, "on_each_pair's_order": {"agree": 1, "disagree": 0}}, "r²SCAN-D4 against rev-vdW-DF2": {"on_each_member's_sign": {"agree": 2, "disagree": 0}, "on_each_pair's_order": {"agree": 1, "disagree": 0}, "mean_difference": -9.75, "mean_absolute_difference_as_percent_of_the_mean_size": 7.5, "mean_absolute_difference_in_changes_between_members_as_percent_of_their_mean_size": 16.2}, "r²SCAN+rVV10 against rev-vdW-DF2": {"on_each_member's_sign": {"agree": 2, "disagree": 0}, "on_each_pair's_order": {"agree": 1, "disagree": 0}, "mean_difference": 13.0, "mean_absolute_difference_as_percent_of_the_mean_size": 9.3, "mean_absolute_difference_in_changes_between_members_as_percent_of_their_mean_size": 7.5}, "PBE0-D4 against rev-vdW-DF2": {"on_each_member's_sign": {"agree": 2, "disagree": 0}, "on_each_pair's_order": {"agree": 1, "disagree": 0}, "mean_difference": -20.5, "mean_absolute_difference_as_percent_of_the_mean_size": 14.6, "mean_absolute_difference_in_changes_between_members_as_percent_of_their_mean_size": 20.0}}}]}